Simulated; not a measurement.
{"formula": "LiBa3Tc2O9", "space_group": "P-3m1", "property": "plasma frequency and Fermi velocity", "method": {"name": "r²SCAN", "program": "The DFT code and BoltzTraP2 26.3.1", "known_error": "In our tests on 28 metals, its plasma frequencies missed the measured ones by 13% in the median and were mostly too high, most of all in the magnets Fe and FeSn, at 1.7 and 2.6 times the measured."}, "notes": ["BoltzTraP2 interpolated the bands from 401 irreducible k-points. The sums over the Fermi surface are at 300 K, without spin–orbit coupling, averaged over magnetic domains. The plasma frequency is Drude's, unscreened. All electrons are taken to have one mean free path λ, which isn't calculated. Correlations that make electrons heavier are left out.", "These are the figures of the magnetic order that is given, and can change much with that order.", "The remaining notes are on the crystal's structure and ground state.", "Without a U, r²SCAN can turn an insulating oxide or halide with moments into a metal.", "r²SCAN can give a metal moments that are too large, or that the real one lacks, and can choose the wrong order."], "caution": "The crystal's structure or ground state is in some doubt; see the notes after the results.", "values": {"plasma_frequency_eV": 1.12, "rms_fermi_velocity_1e5_m_per_s": 1.68, "resistivity_times_mean_free_path_1e-16_ohm_m2": 73.4, "lowest_plasma_frequency_eV": 0.9, "highest_plasma_frequency_eV": 1.21, "resistivity_times_mean_free_path_along_best_axis_1e-16_ohm_m2": 69.9, "resistivity_times_mean_free_path_along_worst_axis_1e-16_ohm_m2": 81.6}, "structure": {"cell": {"a": 5.704, "c": 7.028}, "sites": [["Li", "1a", 0, 0, 0], ["Ba", "1b", 0, 0, 0.5], ["Ba", "2d", "1/3", "2/3", 0.159], ["Tc", "2d", "1/3", "2/3", 0.6702], ["O", "3f", 0.5, 0, 0.5], ["O", "6i", 0.1764, 0.8236, 0.8171]], "relaxed_in": "r²SCAN", "starting_structure": "a calculated one from the Alexandria database"}, "ground_state": {"method": "r²SCAN", "program": "dft", "energy_above_hull_meV_per_atom": 0, "magnetic_order": "antiferromagnetic", "kind_of_order_is_decided_in_this_method": false}, "notes_on_the_results": {"notes": ["The plasma frequency is 1.21 eV in the ab plane and 0.90 along c, with a root mean square of 1.12. On their own k-mesh, these sums have 0.22 states per eV and atom at the Fermi level.", "The resistivity times λ is 69.9 × 10⁻¹⁶ Ω m² in the ab plane and 81.6 along c, with a harmonic mean of 73.4.", "The remaining notes are on the crystal's structure and ground state.", "The magnetic order is undecided, since the states that were compared may fill their orbitals differently.", "In its magnetic order, a distortion strains the crystal by up to 0.6% and shifts atoms by up to 0.01 Å, which is averaged out in the structure that is given."]}, "run_times": {"this_property": ["r²SCAN single point with band energies, 5 runs (30 atoms, 288 k-points, spin-polarised): from 61 s (bands at 155 k-points) to 5.0 min (bands at 401 k-points) on 16 vCPUs, summing to 11 min.", "BoltzTraP2, band interpolation and Boltzmann transport, 3 runs (30 atoms, 14 bands): from 2 s (56 irreducible k-points) to 4 s (401 irreducible k-points) on 4 vCPUs (AMD EPYC), summing to 8 s.", "Together these used 2.9 vCPU-hours."]}}